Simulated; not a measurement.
{"formula": "Ge4Te3Se", "space_group": "R3m", "property": "vacancy", "of": {"defect": "Se vacancy", "charge": 0}, "method": {"name": "r²SCAN+rVV10 supercell, relaxed in a fixed cell", "program": "dft", "known_error": "In 25 pure metals the vacancy's energy was 0.3 eV from the measured one on average and up to 1.1 eV off, and five vacancies other than O's in compounds with a gap were 0.2 to 1.1 eV too low; no alloy or metallic compound was checked, and of magnetic compounds only two oxides, whose O vacancies were 0.3 and 0.9 eV too high."}, "notes": ["Only the neutral defect was calculated, though in a crystal with a gap a charged one may cost less.", "The values leave out spin–orbit coupling."], "caution": "The crystal's structure or ground state is in some doubt; see the notes after the results.", "structure": {"cell": {"a": 8.236, "c": 10.785}, "sites": [["Ge", "3a", 0, 0, 0], ["Ge", "9b", 0.1575, 0.8425, 0.3335], ["Te", "9b", 0.1664, 0.8336, 0.802], ["Se", "3a", 0, 0, 0.4559]], "relaxed_in": "r²SCAN+rVV10", "starting_structure": "an ordered model of a disordered alloy, made by putting other elements into a structure from the Materials Project or the Crystallography Open Database and relaxing it with the learned potential PET-OMat"}, "values": {"formation_energy_with_its_atom_put_in_its_element_eV": null, "element_as": null, "change_of_net_moment_muB": null}, "ground_state": {"method": "r²SCAN+rVV10", "program": "dft", "energy_above_hull_meV_per_atom": 47, "magnetic_order": "none"}, "notes_on_the_results": {"notes": ["Its energy isn't settled. Of the 41 atoms over 5.3 Å away, it moves 1 by more than the 0.5 Å that is allowed. The largest such move is Se's 0.51 Å, so the supercell may be too small for it, or the crystal unstable. In a supercell of 64 atoms that repeats every 11.9 Å, the calculation gave 2.49 eV for the vacancy, against trigonal Se (space group P3_121). A lone vacancy's energy in this crystal may be very different, so nothing here counts as a value. A learned potential (PET-OMat) gave DFT its first guess.", "The remaining notes are on the crystal's structure and ground state.", "In r²SCAN+rVV10, a gap as narrow as this crystal's is often half the real one, or less."]}, "run_times": {"this_property": ["The learned potential PET-OMat, relaxations of a supercell with a vacancy (63 atoms, 1 defect position): 48 s on 16 vCPUs (AMD EPYC).", "r²SCAN+rVV10 relaxation in a fixed cell, 4 runs (2×2×2 k-mesh): from 71 s (64 atoms, 6 steps) to 1.7 min (63 atoms, 11 steps) on 16 vCPUs (AMD EPYC), summing to 5.5 min.", "r²SCAN+rVV10 single point, 10 runs: from 20 s (63 atoms, 2×2×2 k-mesh) to 3.0 min (64 atoms, 32 k-points) on 16 vCPUs (AMD EPYC), summing to 12 min.", "r²SCAN+rVV10 single point, 2 runs (8 atoms): 16 s (4×4×4 k-mesh) and 20 s (256 k-points) on 4 vCPUs.", "Together these used 4.8 vCPU-hours.", "Its runs, timed or not, include those on the perfect crystal, but not any shared ones behind its element's energy."]}}